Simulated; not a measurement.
{"material": "amorphous Y₀.₇Ti₀.₃O₁.₄₁N₀.₁₆ on GaN", "family": "amorphous insulators on GaN and silicon carbide", "design": {"channel": "GaN", "host": "Y", "guest": "Ti", "share": 0.3, "nitrogen": 0.1}, "what": "one periodic stack of amorphous Y₀.₇Ti₀.₃O₁.₄₁N₀.₁₆ and GaN(0001), with two interfaces", "formula": "Ga120Ti12Y29H18N127O66", "method": "Quenched from the melt with the learned potential PET-MAD, and partly relaxed in r²SCAN with the channel's inner planes held. The barriers use this stack's line-up, HSE06 edges for the channel, and dielectric-dependent PBE0 edges for the vibrating glass. The channel is two mirrored halves, whose backs are capped with hydrogen and face each other across a gap.", "check_against_measurements": {"summary": "Barriers for holes were compared with 18 photoemission values from three groups, mostly of simple oxides on GaN. A change of insulator within one group's values was 0.63 eV off, against 1.03 eV for predicting no change, but among the metal oxides alone it was hardly better than predicting no change. Barriers for electrons failed the same check (1.6 eV off, no better than no change), and oxynitrides, the interface's own dipole and the other properties are unchecked.", "properties": {"barrier for holes": {"bar": "missed, with an error in a change of 0.63 eV, where 0.5 was allowed and predicting no change gives 1.03", "least_change_taken_as_resolved": "0.65 eV"}}, "failed": {"barrier for electrons": "an error in a change of 1.63 eV, against a bar of 0.50 and 1.60 for predicting no change"}}, "known_limit": "Against 12 measured cases on GaN and SiC, ten of this method's conduction edges were within about 0.8 eV, as often high as low. MgO's was about 3 eV too low, and that of an oxide of Al and Ti 1.5 eV too high. So a change in the barrier for electrons between insulators was no better than predicting none.", "caveats": ["By our own rule, a cell is partly crystallised if its cations' strongest Bragg peak is over half a perfect crystal's. Glassy ones have 0.15 to 0.4 of it, and some lie between.", "The hybrid's gaps of these glasses can miss those of real films by about 2 eV either way. Silica's is 9.9 eV against a measured 8.9 (Afanas'ev and Stesmans, 2000), and MgO's barriers on GaN are 2.3 eV for holes and 0.1 for electrons, against a measured 1.2 and 2.8 (Supardan and colleagues, 2019)."], "quench_ps": 13.8, "partly_crystallised": false, "strongest_bragg_peak_of_the_cations": 0.204, "barriers_ev": {"electrons": 1.448, "holes": 0.255}, "r2scan_gap_at_one_k_point_ev": 1.975, "largest_force_left_ev_angstrom": 0.09, "structure_from_learned_potential": {"lattice_angstrom": [[9.567, 5.524, 0.0], [-9.567, 5.524, 0.0], [0.0, 0.0, 45.74]], "sites_fractional": [["Ga", 0.9923, 0.4977, 0.6141], ["Ga", 0.1712, 0.8345, 0.6162], ["Ga", 0.9956, 0.9931, 0.6151], ["Ga", 0.1672, 0.3365, 0.6129], ["Ga", 0.3342, 0.6667, 0.6145], ["Ga", 0.3281, 0.17, 0.615], ["Ga", 0.5129, 0.4991, 0.6136], ["Ga", 0.6675, 0.8373, 0.6129], ["Ga", 0.5015, 0.9987, 0.6123], ["Ga", 0.659, 0.3196, 0.6121], ["Ga", 0.835, 0.6669, 0.6046], ["Ga", 0.8403, 0.1669, 0.6112], ["N", 0.1646, 0.6652, 0.6008], ["N", 0.3333, 0.0021, 0.6007], ["N", 0.1602, 0.1641, 0.5998], ["N", 0.342, 0.5017, 0.6006], ["N", 0.4983, 0.8313, 0.5986], ["N", 0.4976, 0.3284, 0.5988], ["N", 0.6698, 0.6712, 0.5986], ["N", 0.8347, 0.9967, 0.5984], ["N", 0.6693, 0.1611, 0.598], ["N", 0.8247, 0.494, 0.5985], ["N", 0.0053, 0.832, 0.5996], ["N", 0.0029, 0.3398, 0.5985], ["Ga", 0.1667, 0.6668, 0.5576], ["Ga", 0.3333, 0.0006, 0.5575], ["Ga", 0.166, 0.1665, 0.5572], ["Ga", 0.3344, 0.5005, 0.5574], ["Ga", 0.4994, 0.833, 0.5565], ["Ga", 0.499, 0.3322, 0.5565], ["Ga", 0.6647, 0.6672, 0.5555], ["Ga", 0.8338, 0.9994, 0.5564], ["Ga", 0.6668, 0.1653, 0.5559], ["Ga", 0.8325, 0.4972, 0.5554], ["Ga", 0.0036, 0.8361, 0.5561], ["Ga", 0.0009, 0.3345, 0.5563], ["N", 0.0, 0.5, 0.5426], ["N", 0.1667, 0.8333, 0.5426], ["N", 0.0, 0.0, 0.5426], ["N", 0.1667, 0.3333, 0.5426], ["N", 0.3333, 0.6667, 0.5426], ["N", 0.3333, 0.1667, 0.5426], ["N", 0.5, 0.5, 0.5426], ["N", 0.6667, 0.8333, 0.5426], ["N", 0.5, 0.0, 0.5426], ["N", 0.6667, 0.3333, 0.5426], ["N", 0.8333, 0.6667, 0.5426], ["N", 0.8333, 0.1667, 0.5426], ["Ga", 0.0, 0.5, 0.4998], ["Ga", 0.1667, 0.8333, 0.4998], ["Ga", 0.0, 0.0, 0.4998], ["Ga", 0.1667, 0.3333, 0.4998], ["Ga", 0.3333, 0.6667, 0.4998], ["Ga", 0.3333, 0.1667, 0.4998], ["Ga", 0.5, 0.5, 0.4998], ["Ga", 0.6667, 0.8333, 0.4998], ["Ga", 0.5, 0.0, 0.4998], ["Ga", 0.6667, 0.3333, 0.4998], ["Ga", 0.8333, 0.6667, 0.4998], ["Ga", 0.8333, 0.1667, 0.4998], ["N", 0.1667, 0.6667, 0.4859], ["N", 0.3333, 1.0, 0.4859], ["N", 0.1667, 0.1667, 0.4859], ["N", 0.3333, 0.5, 0.4859], ["N", 0.5, 0.8333, 0.4859], ["N", 0.5, 0.3333, 0.4859], ["N", 0.6667, 0.6667, 0.4859], ["N", 0.8333, 1.0, 0.4859], ["N", 0.6667, 0.1667, 0.4859], ["N", 0.8333, 0.5, 0.4859], ["N", 0.0, 0.8333, 0.4859], ["N", 1.0, 0.3333, 0.4859], ["Ga", 0.1667, 0.6667, 0.4431], ["Ga", 0.3333, 1.0, 0.4431], ["Ga", 0.1667, 0.1667, 0.4431], ["Ga", 0.3333, 0.5, 0.4431], ["Ga", 0.5, 0.8333, 0.4431], ["Ga", 0.5, 0.3333, 0.4431], ["Ga", 0.6667, 0.6667, 0.4431], ["Ga", 0.8333, 1.0, 0.4431], ["Ga", 0.6667, 0.1667, 0.4431], ["Ga", 0.8333, 0.5, 0.4431], ["Ga", 0.0, 0.8333, 0.4431], ["Ga", 1.0, 0.3333, 0.4431], ["N", 0.0, 0.5, 0.4291], ["N", 0.1667, 0.8333, 0.4291], ["N", 0.0, 0.0, 0.4291], ["N", 0.1667, 0.3333, 0.4291], ["N", 0.3333, 0.6667, 0.4291], ["N", 0.3333, 0.1667, 0.4291], ["N", 0.5, 0.5, 0.4291], ["N", 0.6667, 0.8333, 0.4291], ["N", 0.5, 0.0, 0.4291], ["N", 0.6667, 0.3333, 0.4291], ["N", 0.8333, 0.6667, 0.4291], ["N", 0.8333, 0.1667, 0.4291], ["Ga", 0.0, 0.5, 0.3863], ["Ga", 0.1667, 0.8333, 0.3863], ["Ga", 0.0, 0.0, 0.3863], ["Ga", 0.1667, 0.3333, 0.3863], ["Ga", 0.3333, 0.6667, 0.3863], ["Ga", 0.3333, 0.1667, 0.3863], ["Ga", 0.5, 0.5, 0.3863], ["Ga", 0.6667, 0.8333, 0.3863], ["Ga", 0.5, 0.0, 0.3863], ["Ga", 0.6667, 0.3333, 0.3863], ["Ga", 0.8333, 0.6667, 0.3863], ["Ga", 0.8333, 0.1667, 0.3863], ["N", 0.1667, 0.6667, 0.3723], ["N", 0.3333, 1.0, 0.3723], ["N", 0.1667, 0.1667, 0.3723], ["N", 0.3333, 0.5, 0.3723], ["N", 0.5, 0.8333, 0.3723], ["N", 0.5, 0.3333, 0.3723], ["N", 0.6667, 0.6667, 0.3723], ["N", 0.8333, 1.0, 0.3723], ["N", 0.6667, 0.1667, 0.3723], ["N", 0.8333, 0.5, 0.3723], ["N", 0.0, 0.8333, 0.3723], ["N", 1.0, 0.3333, 0.3723], ["H", 0.3333, 1.0, 0.35], ["H", 0.1667, 0.1667, 0.35], ["H", 0.3333, 0.5, 0.35], ["H", 0.5, 0.8333, 0.35], ["H", 0.6667, 0.6667, 0.35], ["H", 0.6667, 0.1667, 0.35], ["H", 0.8333, 0.5, 0.35], ["H", 0.0, 0.8333, 0.35], ["H", 1.0, 0.3333, 0.35], ["Ga", 0.0011, 0.5081, 0.9978], ["Ga", 0.1639, 0.8335, 0.005], ["Ga", 0.9973, 0.001, 0.0071], ["Ga", 0.1671, 0.3374, 0.9992], ["Ga", 0.3312, 0.6758, 0.0008], ["Ga", 0.3298, 0.1604, 0.9993], ["Ga", 0.4978, 0.5117, 0.9998], ["Ga", 0.6687, 0.8366, 0.9976], ["Ga", 0.51, 0.0044, 0.0025], ["Ga", 0.6591, 0.3338, 0.9999], ["Ga", 0.8288, 0.663, 0.0003], ["Ga", 0.8382, 0.1777, 0.9954], ["N", 0.1645, 0.6672, 0.0156], ["N", 0.3374, 0.0009, 0.0151], ["N", 0.1665, 0.1677, 0.0137], ["N", 0.3307, 0.5059, 0.0135], ["N", 0.504, 0.8339, 0.0146], ["N", 0.4912, 0.3375, 0.0129], ["N", 0.6663, 0.6707, 0.0136], ["N", 0.8321, 0.0066, 0.0127], ["N", 0.6736, 0.1746, 0.0141], ["N", 0.8299, 0.4986, 0.0141], ["N", 0.9934, 0.8327, 0.0157], ["N", 0.0018, 0.3397, 0.0127], ["Ga", 0.166, 0.6648, 0.0576], ["Ga", 0.3349, 0.001, 0.0575], ["Ga", 0.1685, 0.1687, 0.0573], ["Ga", 0.3331, 0.5008, 0.0565], ["Ga", 0.5006, 0.8328, 0.0569], ["Ga", 0.4993, 0.3344, 0.0562], ["Ga", 0.6666, 0.6674, 0.0565], ["Ga", 0.8306, 0.0011, 0.0566], ["Ga", 0.669, 0.1687, 0.0565], ["Ga", 0.8334, 0.4993, 0.0564], ["Ga", 0.9983, 0.8318, 0.0584], ["Ga", 0.9995, 0.3342, 0.0556], ["N", 0.0, 0.5, 0.0708], ["N", 0.1667, 0.8333, 0.0708], ["N", 0.0, 0.0, 0.0708], ["N", 0.1667, 0.3333, 0.0708], ["N", 0.3333, 0.6667, 0.0708], ["N", 0.3333, 0.1667, 0.0708], ["N", 0.5, 0.5, 0.0708], ["N", 0.6667, 0.8333, 0.0708], ["N", 0.5, 0.0, 0.0708], ["N", 0.6667, 0.3333, 0.0708], ["N", 0.8333, 0.6667, 0.0708], ["N", 0.8333, 0.1667, 0.0708], ["Ga", 0.0, 0.5, 0.1136], ["Ga", 0.1667, 0.8333, 0.1136], ["Ga", 0.0, 0.0, 0.1136], ["Ga", 0.1667, 0.3333, 0.1136], ["Ga", 0.3333, 0.6667, 0.1136], ["Ga", 0.3333, 0.1667, 0.1136], ["Ga", 0.5, 0.5, 0.1136], ["Ga", 0.6667, 0.8333, 0.1136], ["Ga", 0.5, 0.0, 0.1136], ["Ga", 0.6667, 0.3333, 0.1136], ["Ga", 0.8333, 0.6667, 0.1136], ["Ga", 0.8333, 0.1667, 0.1136], ["N", 0.1667, 0.6667, 0.1276], ["N", 0.3333, 1.0, 0.1276], ["N", 0.1667, 0.1667, 0.1276], ["N", 0.3333, 0.5, 0.1276], ["N", 0.5, 0.8333, 0.1276], ["N", 0.5, 0.3333, 0.1276], ["N", 0.6667, 0.6667, 0.1276], ["N", 0.8333, 1.0, 0.1276], ["N", 0.6667, 0.1667, 0.1276], ["N", 0.8333, 0.5, 0.1276], ["N", 0.0, 0.8333, 0.1276], ["N", 1.0, 0.3333, 0.1276], ["Ga", 0.1667, 0.6667, 0.1703], ["Ga", 0.3333, 1.0, 0.1703], ["Ga", 0.1667, 0.1667, 0.1703], ["Ga", 0.3333, 0.5, 0.1703], ["Ga", 0.5, 0.8333, 0.1703], ["Ga", 0.5, 0.3333, 0.1703], ["Ga", 0.6667, 0.6667, 0.1703], ["Ga", 0.8333, 1.0, 0.1703], ["Ga", 0.6667, 0.1667, 0.1703], ["Ga", 0.8333, 0.5, 0.1703], ["Ga", 0.0, 0.8333, 0.1703], ["Ga", 1.0, 0.3333, 0.1703], ["N", 0.0, 0.5, 0.1843], ["N", 0.1667, 0.8333, 0.1843], ["N", 0.0, 0.0, 0.1843], ["N", 0.1667, 0.3333, 0.1843], ["N", 0.3333, 0.6667, 0.1843], ["N", 0.3333, 0.1667, 0.1843], ["N", 0.5, 0.5, 0.1843], ["N", 0.6667, 0.8333, 0.1843], ["N", 0.5, 0.0, 0.1843], ["N", 0.6667, 0.3333, 0.1843], ["N", 0.8333, 0.6667, 0.1843], ["N", 0.8333, 0.1667, 0.1843], ["Ga", 0.0, 0.5, 0.2271], ["Ga", 0.1667, 0.8333, 0.2271], ["Ga", 0.0, 0.0, 0.2271], ["Ga", 0.1667, 0.3333, 0.2271], ["Ga", 0.3333, 0.6667, 0.2271], ["Ga", 0.3333, 0.1667, 0.2271], ["Ga", 0.5, 0.5, 0.2271], ["Ga", 0.6667, 0.8333, 0.2271], ["Ga", 0.5, 0.0, 0.2271], ["Ga", 0.6667, 0.3333, 0.2271], ["Ga", 0.8333, 0.6667, 0.2271], ["Ga", 0.8333, 0.1667, 0.2271], ["N", 0.1667, 0.6667, 0.2411], ["N", 0.3333, 1.0, 0.2411], ["N", 0.1667, 0.1667, 0.2411], ["N", 0.3333, 0.5, 0.2411], ["N", 0.5, 0.8333, 0.2411], ["N", 0.5, 0.3333, 0.2411], ["N", 0.6667, 0.6667, 0.2411], ["N", 0.8333, 1.0, 0.2411], ["N", 0.6667, 0.1667, 0.2411], ["N", 0.8333, 0.5, 0.2411], ["N", 0.0, 0.8333, 0.2411], ["N", 1.0, 0.3333, 0.2411], ["H", 0.3333, 1.0, 0.2634], ["H", 0.1667, 0.1667, 0.2634], ["H", 0.3333, 0.5, 0.2634], ["H", 0.5, 0.8333, 0.2634], ["H", 0.6667, 0.6667, 0.2634], ["H", 0.6667, 0.1667, 0.2634], ["H", 0.8333, 0.5, 0.2634], ["H", 0.0, 0.8333, 0.2634], ["H", 1.0, 0.3333, 0.2634], ["O", 0.4648, 0.1822, 0.7862], ["Y", 0.8099, 0.4064, 0.933], ["Y", 0.2578, 0.3685, 0.8761], ["O", 0.5068, 0.9939, 0.6534], ["Y", 0.716, 0.6991, 0.9248], ["O", 0.9149, 0.6084, 0.9093], ["O", 0.4915, 0.5472, 0.9572], ["Y", 0.5002, 0.2089, 0.8742], ["O", 0.6507, 0.8432, 0.653], ["O", 0.172, 0.027, 0.7911], ["O", 0.2784, 0.5233, 0.9109], ["O", 0.9584, 0.6346, 0.707], ["Ti", 0.6304, 0.2519, 0.8129], ["O", 0.145, 0.8353, 0.9659], ["Y", 0.1159, 0.0138, 0.896], ["N", 0.0119, 0.5086, 0.7644], ["O", 0.9576, 0.5226, 0.8603], ["Y", 0.5002, 0.9138, 0.8684], ["Y", 0.0437, 0.5537, 0.8171], ["O", 0.3003, 0.4126, 0.7161], ["O", 0.2569, 0.2665, 0.832], ["O", 0.0011, 0.5393, 0.9586], ["Y", 0.3428, 0.9651, 0.8066], ["Y", 0.6752, 0.0047, 0.931], ["O", 0.7219, 0.3112, 0.8883], ["O", 0.7409, 0.0779, 0.7586], ["Y", 0.713, 0.1553, 0.6788], ["Ti", 0.1022, 0.6914, 0.755], ["O", 0.314, 0.1768, 0.6548], ["O", 0.1611, 0.4727, 0.8541], ["O", 0.6992, 0.5831, 0.713], ["Ti", 0.0337, 0.2838, 0.9337], ["O", 0.9423, 0.7285, 0.7576], ["O", 0.7542, 0.7913, 0.8084], ["O", 0.1666, 0.8339, 0.9094], ["N", 0.0193, 0.2227, 0.7657], ["Y", 0.8027, 0.4729, 0.7453], ["O", 0.1723, 0.7597, 0.7908], ["O", 0.4733, 0.6931, 0.7615], ["O", 0.4303, 0.5311, 0.8476], ["O", 0.4958, 0.7068, 0.7046], ["Ti", 0.0054, 0.7444, 0.9383], ["O", 0.5256, 0.8001, 0.8299], ["O", 0.9868, 0.3862, 0.9082], ["O", 0.0632, 0.1911, 0.9033], ["O", 0.8711, 0.1727, 0.6502], ["O", 0.7052, 0.3127, 0.7103], ["Y", 0.638, 0.8833, 0.7867], ["Ti", 0.4097, 0.6419, 0.9359], ["O", 0.175, 0.3511, 0.6531], ["Y", 0.2384, 0.165, 0.7521], ["N", 0.8603, 0.1934, 0.9536], ["Ti", 0.82, 0.6943, 0.7903], ["Y", 0.5561, 0.13, 0.7458], ["O", 0.9548, 0.873, 0.9267], ["O", 0.5238, 0.7771, 0.9099], ["O", 0.7652, 0.7348, 0.8779], ["Y", 0.3725, 0.4936, 0.6734], ["Y", 0.7423, 0.4796, 0.6755], ["O", 0.6252, 0.3299, 0.9605], ["Y", 0.1945, 0.4551, 0.7574], ["Ti", 0.4259, 0.7935, 0.735], ["N", 0.2398, 0.6919, 0.7274], ["Y", 0.4617, 0.4181, 0.8111], ["O", 0.2634, 0.0286, 0.8486], ["Ti", 0.1582, 0.081, 0.8282], ["Ti", 0.5023, 0.8225, 0.6727], ["O", 0.873, 0.1376, 0.7063], ["Y", 0.7827, 0.898, 0.8513], ["Y", 0.8686, 0.2716, 0.8673], ["O", 0.2842, 0.7433, 0.8542], ["O", 0.9518, 0.5149, 0.6526], ["Y", 0.3427, 0.9567, 0.9417], ["O", 0.9796, 0.9649, 0.6546], ["N", 0.6025, 0.3702, 0.8364], ["O", 0.5338, 0.0059, 0.963], ["O", 0.0104, 0.0109, 0.8539], ["O", 0.6824, 0.8406, 0.9575], ["O", 0.5617, 0.5065, 0.6529], ["Y", 0.1231, 0.6073, 0.891], ["O", 0.3317, 0.7102, 0.9601], ["O", 0.8118, 0.0652, 0.8128], ["Y", 0.8936, 0.7989, 0.7161], ["O", 0.3276, 0.2208, 0.8981], ["O", 0.728, 0.288, 0.7738], ["O", 0.3565, 0.3812, 0.7688], ["O", 0.5149, 0.9567, 0.7069], ["Y", 0.1294, 0.6493, 0.6799], ["Y", 0.7722, 0.5421, 0.8672], ["N", 0.5453, 0.0903, 0.8354], ["O", 0.8274, 0.6535, 0.9603], ["O", 0.4841, 0.036, 0.9037], ["O", 0.4569, 0.9226, 0.7671], ["O", 0.1814, 0.3341, 0.9592], ["O", 0.6115, 0.4716, 0.9075], ["O", 0.882, 0.6316, 0.818], ["O", 0.0462, 0.041, 0.7208], ["O", 0.1857, 0.8428, 0.6574], ["O", 0.3653, 0.1141, 0.7237], ["Ti", 0.8623, 0.211, 0.7878], ["O", 0.6549, 0.2879, 0.6515], ["Y", 0.519, 0.5517, 0.7387], ["Y", 0.0382, 0.1533, 0.6761], ["Y", 0.3493, 0.0378, 0.6787], ["O", 0.324, 0.133, 0.9594], ["O", 0.2545, 0.5575, 0.801], ["O", 0.86, 0.3232, 0.8199], ["Y", 0.4496, 0.3403, 0.9388], ["Ti", 0.8988, 0.0707, 0.7402], ["N", 0.3406, 0.6752, 0.6561], ["Ti", 0.3422, 0.6252, 0.8351], ["O", 0.7915, 0.8715, 0.7472], ["O", 0.7353, 0.0314, 0.8807], ["O", 0.6618, 0.5384, 0.7749]]}, "structure_after_r2scan": {"lattice_angstrom": [[9.567, 5.524, 0.0], [-9.567, 5.524, 0.0], [0.0, 0.0, 45.74]], "sites_fractional": [["Ga", 0.9913, 0.4972, 0.6144], ["Ga", 0.1708, 0.8336, 0.6163], ["Ga", 0.9954, 0.992, 0.6149], ["Ga", 0.1666, 0.3355, 0.6132], ["Ga", 0.334, 0.6655, 0.6148], ["Ga", 0.3277, 0.1691, 0.615], ["Ga", 0.5128, 0.498, 0.6137], ["Ga", 0.6677, 0.8368, 0.6132], ["Ga", 0.5014, 0.9972, 0.6127], ["Ga", 0.6585, 0.3183, 0.6123], ["Ga", 0.8351, 0.6663, 0.6051], ["Ga", 0.8403, 0.1659, 0.6113], ["N", 0.1641, 0.6643, 0.6009], ["N", 0.3335, 0.0013, 0.6008], ["N", 0.1601, 0.1637, 0.5998], ["N", 0.3416, 0.5004, 0.6007], ["N", 0.4983, 0.8303, 0.5987], ["N", 0.4976, 0.3276, 0.5988], ["N", 0.6696, 0.6705, 0.5988], ["N", 0.8344, 0.9959, 0.5983], ["N", 0.669, 0.16, 0.5981], ["N", 0.8241, 0.4931, 0.5986], ["N", 0.0054, 0.8311, 0.5995], ["N", 0.0027, 0.3396, 0.5987], ["Ga", 0.1667, 0.6667, 0.5578], ["Ga", 0.3334, 0.0006, 0.5577], ["Ga", 0.1659, 0.1665, 0.5573], ["Ga", 0.3344, 0.5004, 0.5576], ["Ga", 0.4994, 0.8329, 0.5567], ["Ga", 0.499, 0.3321, 0.5567], ["Ga", 0.6648, 0.6673, 0.5558], ["Ga", 0.8336, 0.9993, 0.5565], ["Ga", 0.6668, 0.1651, 0.5561], ["Ga", 0.8324, 0.4971, 0.5557], ["Ga", 0.0035, 0.8359, 0.5562], ["Ga", 0.0009, 0.3346, 0.5565], ["N", 0.0, 0.5, 0.5426], ["N", 0.1667, 0.8333, 0.5426], ["N", 0.0, 0.0, 0.5426], ["N", 0.1667, 0.3333, 0.5426], ["N", 0.3333, 0.6667, 0.5426], ["N", 0.3333, 0.1667, 0.5426], ["N", 0.5, 0.5, 0.5426], ["N", 0.6667, 0.8333, 0.5426], ["N", 0.5, 0.0, 0.5426], ["N", 0.6667, 0.3333, 0.5426], ["N", 0.8333, 0.6667, 0.5426], ["N", 0.8333, 0.1667, 0.5426], ["Ga", 0.0, 0.5, 0.4998], ["Ga", 0.1667, 0.8333, 0.4998], ["Ga", 0.0, 0.0, 0.4998], ["Ga", 0.1667, 0.3333, 0.4998], ["Ga", 0.3333, 0.6667, 0.4998], ["Ga", 0.3333, 0.1667, 0.4998], ["Ga", 0.5, 0.5, 0.4998], ["Ga", 0.6667, 0.8333, 0.4998], ["Ga", 0.5, 0.0, 0.4998], ["Ga", 0.6667, 0.3333, 0.4998], ["Ga", 0.8333, 0.6667, 0.4998], ["Ga", 0.8333, 0.1667, 0.4998], ["N", 0.1667, 0.6667, 0.4859], ["N", 0.3333, 1.0, 0.4859], ["N", 0.1667, 0.1667, 0.4859], ["N", 0.3333, 0.5, 0.4859], ["N", 0.5, 0.8333, 0.4859], ["N", 0.5, 0.3333, 0.4859], ["N", 0.6667, 0.6667, 0.4859], ["N", 0.8333, 1.0, 0.4859], ["N", 0.6667, 0.1667, 0.4859], ["N", 0.8333, 0.5, 0.4859], ["N", 0.0, 0.8333, 0.4859], ["N", 1.0, 0.3333, 0.4859], ["Ga", 0.1667, 0.6667, 0.4431], ["Ga", 0.3333, 1.0, 0.4431], ["Ga", 0.1667, 0.1667, 0.4431], ["Ga", 0.3333, 0.5, 0.4431], ["Ga", 0.5, 0.8333, 0.4431], ["Ga", 0.5, 0.3333, 0.4431], ["Ga", 0.6667, 0.6667, 0.4431], ["Ga", 0.8333, 1.0, 0.4431], ["Ga", 0.6667, 0.1667, 0.4431], ["Ga", 0.8333, 0.5, 0.4431], ["Ga", 0.0, 0.8333, 0.4431], ["Ga", 1.0, 0.3333, 0.4431], ["N", 0.0, 0.5, 0.4291], ["N", 0.1667, 0.8333, 0.4291], ["N", 0.0, 0.0, 0.4291], ["N", 0.1667, 0.3333, 0.4291], ["N", 0.3333, 0.6667, 0.4291], ["N", 0.3333, 0.1667, 0.4291], ["N", 0.5, 0.5, 0.4291], ["N", 0.6667, 0.8333, 0.4291], ["N", 0.5, 0.0, 0.4291], ["N", 0.6667, 0.3333, 0.4291], ["N", 0.8333, 0.6667, 0.4291], ["N", 0.8333, 0.1667, 0.4291], ["Ga", 0.0, 0.5, 0.3863], ["Ga", 0.1667, 0.8333, 0.3863], ["Ga", 0.0, 0.0, 0.3863], ["Ga", 0.1667, 0.3333, 0.3863], ["Ga", 0.3333, 0.6667, 0.3863], ["Ga", 0.3333, 0.1667, 0.3863], ["Ga", 0.5, 0.5, 0.3863], ["Ga", 0.6667, 0.8333, 0.3863], ["Ga", 0.5, 0.0, 0.3863], ["Ga", 0.6667, 0.3333, 0.3863], ["Ga", 0.8333, 0.6667, 0.3863], ["Ga", 0.8333, 0.1667, 0.3863], ["N", 0.1667, 0.6667, 0.3723], ["N", 0.3333, 1.0, 0.3723], ["N", 0.1667, 0.1667, 0.3723], ["N", 0.3333, 0.5, 0.3723], ["N", 0.5, 0.8333, 0.3723], ["N", 0.5, 0.3333, 0.3723], ["N", 0.6667, 0.6667, 0.3723], ["N", 0.8333, 1.0, 0.3723], ["N", 0.6667, 0.1667, 0.3723], ["N", 0.8333, 0.5, 0.3723], ["N", 0.0, 0.8333, 0.3723], ["N", 1.0, 0.3333, 0.3723], ["H", 0.3333, 1.0, 0.35], ["H", 0.1667, 0.1667, 0.35], ["H", 0.3333, 0.5, 0.35], ["H", 0.5, 0.8333, 0.35], ["H", 0.6667, 0.6667, 0.35], ["H", 0.6667, 0.1667, 0.35], ["H", 0.8333, 0.5, 0.35], ["H", 0.0, 0.8333, 0.35], ["H", 1.0, 0.3333, 0.35], ["Ga", 0.002, 0.5076, 0.9982], ["Ga", 0.1654, 0.8336, 0.0046], ["Ga", 0.9985, 0.0009, 0.0066], ["Ga", 0.1671, 0.3368, 0.9995], ["Ga", 0.3322, 0.6746, 0.0004], ["Ga", 0.3316, 0.1615, 0.9998], ["Ga", 0.499, 0.5107, 0.9998], ["Ga", 0.6697, 0.8359, 0.9975], ["Ga", 0.5097, 0.003, 0.002], ["Ga", 0.6609, 0.3337, 0.9998], ["Ga", 0.8301, 0.6632, 0.0], ["Ga", 0.8388, 0.1759, 0.9954], ["N", 0.1663, 0.6676, 0.0156], ["N", 0.3382, 0.0008, 0.0151], ["N", 0.1674, 0.1677, 0.014], ["N", 0.3318, 0.5054, 0.0136], ["N", 0.5045, 0.8332, 0.0145], ["N", 0.4935, 0.3378, 0.0131], ["N", 0.6675, 0.6702, 0.0137], ["N", 0.8333, 0.0058, 0.0129], ["N", 0.6736, 0.1734, 0.0139], ["N", 0.8309, 0.4987, 0.0142], ["N", 0.9951, 0.8328, 0.0155], ["N", 0.0019, 0.3387, 0.0129], ["Ga", 0.1663, 0.665, 0.0574], ["Ga", 0.3351, 0.0008, 0.0573], ["Ga", 0.1684, 0.1685, 0.0572], ["Ga", 0.3332, 0.5009, 0.0564], ["Ga", 0.5006, 0.8328, 0.0567], ["Ga", 0.4997, 0.3346, 0.0561], ["Ga", 0.6668, 0.6674, 0.0563], ["Ga", 0.8308, 0.0011, 0.0564], ["Ga", 0.6689, 0.1685, 0.0562], ["Ga", 0.8333, 0.4994, 0.0563], ["Ga", 0.9984, 0.8318, 0.058], ["Ga", 0.9994, 0.334, 0.0555], ["N", 0.0, 0.5, 0.0708], ["N", 0.1667, 0.8333, 0.0708], ["N", 0.0, 0.0, 0.0708], ["N", 0.1667, 0.3333, 0.0708], ["N", 0.3333, 0.6667, 0.0708], ["N", 0.3333, 0.1667, 0.0708], ["N", 0.5, 0.5, 0.0708], ["N", 0.6667, 0.8333, 0.0708], ["N", 0.5, 0.0, 0.0708], ["N", 0.6667, 0.3333, 0.0708], ["N", 0.8333, 0.6667, 0.0708], ["N", 0.8333, 0.1667, 0.0708], ["Ga", 0.0, 0.5, 0.1136], ["Ga", 0.1667, 0.8333, 0.1136], ["Ga", 0.0, 0.0, 0.1136], ["Ga", 0.1667, 0.3333, 0.1136], ["Ga", 0.3333, 0.6667, 0.1136], ["Ga", 0.3333, 0.1667, 0.1136], ["Ga", 0.5, 0.5, 0.1136], ["Ga", 0.6667, 0.8333, 0.1136], ["Ga", 0.5, 0.0, 0.1136], ["Ga", 0.6667, 0.3333, 0.1136], ["Ga", 0.8333, 0.6667, 0.1136], ["Ga", 0.8333, 0.1667, 0.1136], ["N", 0.1667, 0.6667, 0.1276], ["N", 0.3333, 1.0, 0.1276], ["N", 0.1667, 0.1667, 0.1276], ["N", 0.3333, 0.5, 0.1276], ["N", 0.5, 0.8333, 0.1276], ["N", 0.5, 0.3333, 0.1276], ["N", 0.6667, 0.6667, 0.1276], ["N", 0.8333, 1.0, 0.1276], ["N", 0.6667, 0.1667, 0.1276], ["N", 0.8333, 0.5, 0.1276], ["N", 0.0, 0.8333, 0.1276], ["N", 1.0, 0.3333, 0.1276], ["Ga", 0.1667, 0.6667, 0.1703], ["Ga", 0.3333, 1.0, 0.1703], ["Ga", 0.1667, 0.1667, 0.1703], ["Ga", 0.3333, 0.5, 0.1703], ["Ga", 0.5, 0.8333, 0.1703], ["Ga", 0.5, 0.3333, 0.1703], ["Ga", 0.6667, 0.6667, 0.1703], ["Ga", 0.8333, 1.0, 0.1703], ["Ga", 0.6667, 0.1667, 0.1703], ["Ga", 0.8333, 0.5, 0.1703], ["Ga", 0.0, 0.8333, 0.1703], ["Ga", 1.0, 0.3333, 0.1703], ["N", 0.0, 0.5, 0.1843], ["N", 0.1667, 0.8333, 0.1843], ["N", 0.0, 0.0, 0.1843], ["N", 0.1667, 0.3333, 0.1843], ["N", 0.3333, 0.6667, 0.1843], ["N", 0.3333, 0.1667, 0.1843], ["N", 0.5, 0.5, 0.1843], ["N", 0.6667, 0.8333, 0.1843], ["N", 0.5, 0.0, 0.1843], ["N", 0.6667, 0.3333, 0.1843], ["N", 0.8333, 0.6667, 0.1843], ["N", 0.8333, 0.1667, 0.1843], ["Ga", 0.0, 0.5, 0.2271], ["Ga", 0.1667, 0.8333, 0.2271], ["Ga", 0.0, 0.0, 0.2271], ["Ga", 0.1667, 0.3333, 0.2271], ["Ga", 0.3333, 0.6667, 0.2271], ["Ga", 0.3333, 0.1667, 0.2271], ["Ga", 0.5, 0.5, 0.2271], ["Ga", 0.6667, 0.8333, 0.2271], ["Ga", 0.5, 0.0, 0.2271], ["Ga", 0.6667, 0.3333, 0.2271], ["Ga", 0.8333, 0.6667, 0.2271], ["Ga", 0.8333, 0.1667, 0.2271], ["N", 0.1667, 0.6667, 0.2411], ["N", 0.3333, 1.0, 0.2411], ["N", 0.1667, 0.1667, 0.2411], ["N", 0.3333, 0.5, 0.2411], ["N", 0.5, 0.8333, 0.2411], ["N", 0.5, 0.3333, 0.2411], ["N", 0.6667, 0.6667, 0.2411], ["N", 0.8333, 1.0, 0.2411], ["N", 0.6667, 0.1667, 0.2411], ["N", 0.8333, 0.5, 0.2411], ["N", 0.0, 0.8333, 0.2411], ["N", 1.0, 0.3333, 0.2411], ["H", 0.3333, 1.0, 0.2634], ["H", 0.1667, 0.1667, 0.2634], ["H", 0.3333, 0.5, 0.2634], ["H", 0.5, 0.8333, 0.2634], ["H", 0.6667, 0.6667, 0.2634], ["H", 0.6667, 0.1667, 0.2634], ["H", 0.8333, 0.5, 0.2634], ["H", 0.0, 0.8333, 0.2634], ["H", 1.0, 0.3333, 0.2634], ["O", 0.466, 0.1726, 0.7869], ["Y", 0.8155, 0.3979, 0.9331], ["Y", 0.2612, 0.3576, 0.876], ["O", 0.5057, 0.9899, 0.6536], ["Y", 0.7215, 0.699, 0.9239], ["O", 0.9169, 0.5995, 0.9093], ["O", 0.4925, 0.5409, 0.9577], ["Y", 0.5023, 0.1956, 0.8744], ["O", 0.6525, 0.8441, 0.6533], ["O", 0.1735, 0.0212, 0.7897], ["O", 0.2855, 0.514, 0.9108], ["O", 0.9668, 0.6365, 0.7089], ["Ti", 0.63, 0.2391, 0.8131], ["O", 0.1487, 0.8343, 0.9655], ["Y", 0.1136, 0.0018, 0.8939], ["N", 0.0092, 0.499, 0.7646], ["O", 0.9585, 0.5096, 0.8606], ["Y", 0.5027, 0.9009, 0.8676], ["Y", 0.0427, 0.5434, 0.817], ["O", 0.2976, 0.4002, 0.7162], ["O", 0.2575, 0.2543, 0.8326], ["O", 0.0023, 0.5375, 0.9592], ["Y", 0.339, 0.9542, 0.806], ["Y", 0.671, 0.9983, 0.9303], ["O", 0.7224, 0.2981, 0.8895], ["O", 0.7387, 0.0693, 0.7583], ["Y", 0.7111, 0.149, 0.6787], ["Ti", 0.0969, 0.6797, 0.7545], ["O", 0.3135, 0.1755, 0.6547], ["O", 0.1635, 0.4613, 0.8547], ["O", 0.6998, 0.5738, 0.7136], ["Ti", 0.0329, 0.2723, 0.9335], ["O", 0.9347, 0.7169, 0.7588], ["O", 0.7564, 0.7841, 0.8075], ["O", 0.1681, 0.825, 0.909], ["N", 0.0179, 0.2134, 0.7654], ["Y", 0.7992, 0.4624, 0.7456], ["O", 0.1676, 0.7496, 0.7904], ["O", 0.4686, 0.6803, 0.7611], ["O", 0.4312, 0.5183, 0.8469], ["O", 0.4941, 0.6966, 0.7042], ["Ti", 0.0082, 0.7375, 0.9379], ["O", 0.5266, 0.7868, 0.8294], ["O", 0.9919, 0.3793, 0.9085], ["O", 0.0655, 0.1809, 0.9034], ["O", 0.8706, 0.1713, 0.6502], ["O", 0.7016, 0.3043, 0.7102], ["Y", 0.6371, 0.8724, 0.7858], ["Ti", 0.4132, 0.6351, 0.9358], ["O", 0.1732, 0.3479, 0.6533], ["Y", 0.2332, 0.1591, 0.7507], ["N", 0.8588, 0.1878, 0.9536], ["Ti", 0.8151, 0.6776, 0.7913], ["Y", 0.5535, 0.1199, 0.7461], ["O", 0.9592, 0.8674, 0.926], ["O", 0.5318, 0.7678, 0.9097], ["O", 0.7756, 0.731, 0.8773], ["Y", 0.3707, 0.4884, 0.6739], ["Y", 0.739, 0.4735, 0.6757], ["O", 0.6308, 0.3298, 0.9604], ["Y", 0.1948, 0.4498, 0.7572], ["Ti", 0.4233, 0.7829, 0.7349], ["N", 0.2374, 0.6773, 0.7277], ["Y", 0.4598, 0.4003, 0.8108], ["O", 0.2534, 0.011, 0.8477], ["Ti", 0.1551, 0.0703, 0.8269], ["Ti", 0.5021, 0.8167, 0.6731], ["O", 0.8724, 0.1364, 0.7059], ["Y", 0.7824, 0.8888, 0.8503], ["Y", 0.872, 0.2634, 0.8673], ["O", 0.2861, 0.7316, 0.8544], ["O", 0.9498, 0.5167, 0.6529], ["Y", 0.3421, 0.96, 0.9407], ["O", 0.9785, 0.9623, 0.654], ["N", 0.6032, 0.3566, 0.8369], ["O", 0.5293, 0.0006, 0.9626], ["O", 0.0082, 0.0062, 0.8526], ["O", 0.6853, 0.8393, 0.9577], ["O", 0.5614, 0.5046, 0.653], ["Y", 0.1263, 0.5995, 0.8907], ["O", 0.3343, 0.7029, 0.9599], ["O", 0.8076, 0.054, 0.8122], ["Y", 0.8918, 0.7923, 0.7175], ["O", 0.3298, 0.206, 0.8986], ["O", 0.7276, 0.279, 0.7736], ["O", 0.3535, 0.371, 0.7689], ["O", 0.5127, 0.947, 0.7071], ["Y", 0.1295, 0.6473, 0.68], ["Y", 0.7738, 0.5328, 0.8676], ["N", 0.5421, 0.0772, 0.8356], ["O", 0.83, 0.6545, 0.9602], ["O", 0.486, 0.0214, 0.9033], ["O", 0.4552, 0.9119, 0.7669], ["O", 0.1774, 0.3284, 0.9597], ["O", 0.614, 0.4708, 0.9069], ["O", 0.8798, 0.619, 0.8192], ["O", 0.0421, 0.034, 0.7202], ["O", 0.1864, 0.8414, 0.6574], ["O", 0.3636, 0.1058, 0.7236], ["Ti", 0.8599, 0.2004, 0.7875], ["O", 0.652, 0.2833, 0.6516], ["Y", 0.5168, 0.54, 0.739], ["Y", 0.0366, 0.1489, 0.6761], ["Y", 0.351, 0.0373, 0.6783], ["O", 0.3284, 0.1359, 0.9601], ["O", 0.2506, 0.5467, 0.801], ["O", 0.8603, 0.3125, 0.8199], ["Y", 0.4559, 0.3386, 0.9381], ["Ti", 0.8957, 0.065, 0.7396], ["N", 0.3397, 0.6716, 0.6564], ["Ti", 0.3421, 0.6127, 0.8348], ["O", 0.7865, 0.8653, 0.7464], ["O", 0.7382, 0.0231, 0.8804], ["O", 0.6567, 0.5228, 0.7754]]}, "definitions": "The barrier for holes is the channel's valence edge less the insulator's, and that for electrons is the insulator's conduction edge less the channel's. By our own rule, the glass's valence edge passes over one filled level for every 20 anions, which in oxides usually puts it 0.2 to 0.7 eV under the highest, and with nitrogen can put it further. Its conduction edge passes over up to as many empty levels that are spread over fewer than ten atoms.", "run_times": ["r²SCAN and HSE06 on the channel's crystal (4 atoms): 11 s on 16 vCPUs (Intel Xeon).", "melt, quench and vibrations of the glass with PET-MAD, 6 runs (103 atoms): 1,602 to 2,187 s each on 4 vCPUs (AMD EPYC).", "r²SCAN relaxation of the glass in the DFT code, 6 runs (103 atoms): 245 to 1,110 s each on 16 vCPUs (AMD EPYC, Intel Xeon).", "levels of the glass in the DFT code, once with HSE06 and twice with dielectric-dependent PBE0, 6 runs (103 atoms): 384 to 641 s each on 16 vCPUs (Intel Xeon).", "melt and quench of the insulator on the channel with PET-MAD, 10 runs (282 atoms): 990 to 2,743 s each on 16 vCPUs (AMD EPYC).", "r²SCAN relaxation of the stack in the DFT code, 10 runs (372 atoms): 400 to 1,207 s each on 16 vCPUs (AMD EPYC, Intel Xeon)."]}